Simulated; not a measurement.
{"formula": "MnCr2S4", "space_group": "Fd-3m", "property": "surface energy and band edges", "of": {"face": "(1 1 1)", "terminations": ["half a plane of Cr, with Mn at 0.72 Å beneath it as cut", "half a plane of Cr, with Mn at 0.74 Å beneath it as cut"]}, "method": {"name": "r²SCAN on a slab, with HSE06 for the band edges that are marked so", "program": "dft"}, "notes": ["The cut leaves half of one plane on each side, and a face that ends in a whole plane can have very different values.", "The cut breaks 6.8 Cr–S (2.41 to 2.42 Å) and 4.5 Mn–S (2.38 Å) bonds per nm², for the two new faces together.", "The slab's two sides differ, so its energy and stress are their means, and any pair of numbers is in the order of the terminations.", "The slab is bare and stoichiometric. A learned potential (PET-OMat) chose its cut and starting positions, from which r²SCAN relaxed it, with its middle held.", "The remaining notes are on the crystal's structure and ground state.", "r²SCAN can choose the wrong magnetic order, or give one to a crystal that really has none."], "caution": "Some of these results are doubtful; see the notes after them.", "structure": {"origin_choice": 2, "cell": {"a": 10.104}, "sites": [["Mn", "8a", 0.125, 0.125, 0.125], ["Cr", "16d", 0.5, 0.5, 0.5], ["S", "32e", 0.2612, 0.2612, 0.2612]], "relaxed_in": "r²SCAN", "starting_structure": "a measured one from the Crystallography Open Database", "slab": {"atoms": 84, "thickness_A": 17.5, "surface_cell": {"a": 7.14, "b": 12.38, "gamma": 90.0}}}, "values": {"mean_surface_energy_J_per_m2": null, "ionisation_energy_eV": null, "electron_affinity_eV": null}, "ground_state": {"method": "r²SCAN", "program": "dft", "energy_above_hull_meV_per_atom": 0, "magnetic_order": "ferrimagnetic"}, "notes_on_the_results": {"notes": ["The slab, or the cell that it's set against, may not have kept the crystal's state of spins and orbitals, since the slab has under a quarter of that cell's gap. So its figures are unreliable, and none is given as a value.", "The remaining notes are on the crystal's structure and ground state.", "Without a U, the gap in r²SCAN of a compound with moments on an open d shell can be several times too narrow."], "on_the_method": {"known_error": "None applies, since it gives no value."}}, "run_times": {"this_property": ["The learned potential PET-OMat, first guess at the structure, which DFT may not use (14 atoms): 7 s on 4 vCPUs (Intel Xeon).", "The learned potential PET-OMat, screening and relaxations of candidate slabs, 4 runs: from 1.8 min (at most 96 atoms, 1 face) to 5.6 min (at most 96 atoms, 7 faces) on 16 vCPUs (AMD EPYC), summing to 13 min.", "r²SCAN single point, 24 runs (spin-polarised): from 26 s (42 atoms, 9 k-points, cell with vacuum) to 8.1 min (70 atoms, 48 k-points, cell with vacuum) on 16 vCPUs (AMD EPYC), summing to 64 min.", "r²SCAN single point, 5 runs (spin-polarised): from 22 s (14 atoms, 45 k-points) to 68 s (14 atoms, 120 k-points) on 4 vCPUs (AMD EPYC), summing to 3.4 min.", "r²SCAN single point (84 atoms, 40 k-points, spin-polarised, cell with vacuum): 4.7 min on 32 vCPUs (AMD EPYC).", "r²SCAN relaxation in a fixed cell, 10 runs (spin-polarised, cell with vacuum): from 63 s (42 atoms, 6 k-points, 5 steps) to 8.9 min (84 atoms, 18 k-points, 7 steps) on 16 vCPUs (AMD EPYC), summing to 41 min.", "r²SCAN single point with band energies, 2 runs (bands at 14 k-points, spin-polarised, cell with vacuum): 3.7 min (70 atoms, 12 k-points) and 11 min (112 atoms, 8 k-points) on 16 vCPUs (AMD EPYC).", "r²SCAN single point with band energies (14 atoms, 3×3×3 k-mesh, bands at 1 k-point, spin-polarised): 8 s on 4 vCPUs (AMD EPYC).", "HSE06 single point with band energies (14 atoms, 3×3×3 k-mesh, bands at 3 k-points, spin-polarised): 69 s on 16 vCPUs (AMD EPYC).", "HSE06 single point, 2 runs (6 k-points, spin-polarised, cell with vacuum): 1.8 h (56 atoms) and 4.6 h (84 atoms) on 32 vCPUs.", "HSE06 single point, 2 runs (42 atoms, 6 k-points, spin-polarised, cell with vacuum): 68 to 76 min each on 16 vCPUs (AMD EPYC).", "Together these used 282 vCPU-hours.", "These runs were for 6 cuts of its faces together."]}}